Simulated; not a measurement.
{"formula": "K3TaTeSe3", "space_group": "R3m", "property": "Bader charges", "method": {"name": "r²SCAN+rVV10, with Bader's analysis of the density", "program": "our DFT code", "known_error": "In our tests on over 100 crystals, our DFT code's and VASP's mean charges of an element differed by 0.01 e in the median, and by about 0.3 e at most, in perchlorates, where our DFT code's match a calculation with all the electrons."}, "notes": ["A Bader charge is not an oxidation state: in a salt it's usually smaller, and in an alloy it also counts how the atoms share the space.", "Our own script averages the atoms' charges, and gives any maximum of the density on a bond between two like atoms of a non-metal or metalloid to those atoms.", "The values leave out spin–orbit coupling.", "The remaining notes are on the crystal's structure and ground state.", "The gap in r²SCAN+rVV10 is typically 20 to 30% too narrow, by our tests.", "With spin–orbit coupling a gap in r²SCAN+rVV10 is usually too narrow, so it needn't be nearer the real one than the gap without."], "values": {"mean_charges_e": {"K": 0.81, "Ta": 1.77, "Te": -1.08, "Se": -1.04}, "mean_basin_volumes_Å3": {"K": 22.7, "Ta": 16.6, "Te": 51.4, "Se": 42.9}}, "structure": {"cell": {"a": 10.882, "c": 7.75}, "sites": [["K", "9b", 0.1498, 0.8502, 0], ["Ta", "3a", 0, 0, 0.6227], ["Te", "3a", 0, 0, 0.2773], ["Se", "9b", 0.2146, 0.7854, 0.3972]], "relaxed_in": "r²SCAN+rVV10", "starting_structure": "a calculated one from the Open Quantum Materials Database"}, "ground_state": {"method": "r²SCAN+rVV10", "program": "our DFT code", "energy_above_hull_meV_per_atom": 3, "magnetic_order": "none"}, "repeats": [{"of": "Bader's analysis", "report": ["The program critic2 divided VASP's r²SCAN+rVV10 density of our DFT code's structure among the atoms by Bader's method.", "Bader charges, in e, as each element's mean: K +0.81, Ta +1.71, Te −1.06 and Se −1.02."]}], "run_times": {"this_property": ["Our DFT code, r²SCAN+rVV10 single point with Bader charges (8 atoms, 175 k-points): 28 s on 4 vCPUs (Intel Xeon)."]}}